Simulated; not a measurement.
{"formula": "KCr(SeO4)2", "space_group": "C2/m", "property": "altermagnetism and spin splitting", "method": {"name": "r²SCAN", "program": "dft", "known_error": "Its classing of a given order agreed with a second analysis for all 137 antiferromagnets in our tests, so it is as sure as the calculated order and structure."}, "notes": ["These values belong to the calculated collinear order, which may well not be the real one, and another order would have others.", "In the calculated order, spins are opposed in half of the Cr–Cr pairs at 4.93 Å and in all at 5.39 Å. The real crystal's pattern can be another.", "The remaining notes are on the crystal's structure and ground state.", "r²SCAN can choose the wrong magnetic order, or give one to a crystal that really has none."], "caution": "The crystal's structure or ground state is in some doubt; see the notes after the results.", "structure": {"cell": {"a": 8.261, "b": 5.394, "c": 7.913, "beta": 95.54}, "sites": [["K", "2a", 0, 0, 0], ["Cr", "2c", 0, 0, 0.5], ["Se", "4i", 0.3751, 0, 0.6974], ["O", "4i", 0.2375, 0, 0.5319], ["O", "4i", 0.3109, 0, 0.8834], ["O", "8j", 0.0065, 0.2524, 0.318]], "relaxed_in": "r²SCAN", "starting_structure": "a calculated one, made by putting other elements into a structure from the Materials Project or the Crystallography Open Database and relaxing it with the learned potential PET-OMat"}, "values": {"is_altermagnet": false, "largest_spin_moment_within_a_sphere_μB": 2.39}, "ground_state": {"method": "r²SCAN", "program": "dft", "energy_above_hull_meV_per_atom": 0, "magnetic_order": "antiferromagnetic"}, "notes_on_the_results": {"notes": ["It isn't an altermagnet, since a translation takes one spin's atoms to the other's, which makes the two spins' bands the same at every k-point. None of the orders that were searched is one.", "The remaining notes are on the crystal's structure and ground state.", "Without a U, the gap in r²SCAN of a compound with moments on an open d shell can be several times too narrow."]}}